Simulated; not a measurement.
{"material": "amorphous Hf₀.₉Si₀.₁O₂ on 4H-SiC", "family": "amorphous insulators on GaN and silicon carbide", "design": {"channel": "4H-SiC", "host": "Hf", "guest": "Si", "share": 0.1, "nitrogen": 0}, "what": "one periodic stack of amorphous Hf₀.₉Si₀.₁O₂ and 4H-SiC(0001), with two interfaces", "formula": "Hf28C120H24O74Si123", "method": "Quenched from the melt with the learned potential PET-MAD, and partly relaxed in r²SCAN with the channel's inner planes held. The barriers use this stack's line-up, HSE06 edges for the channel, and dielectric-dependent PBE0 edges for the vibrating glass. The channel is two mirrored halves, whose backs are capped with hydrogen and face each other across a gap.", "check_against_measurements": {"summary": "Barriers for holes were compared with 18 photoemission values from three groups, mostly of simple oxides on GaN. A change of insulator within one group's values was 0.63 eV off, against 1.03 eV for predicting no change, but among the metal oxides alone it was hardly better than predicting no change. Barriers for electrons failed the same check (1.6 eV off, no better than no change), and oxynitrides, the interface's own dipole and the other properties are unchecked.", "properties": {"barrier for holes": {"bar": "missed, with an error in a change of 0.63 eV, where 0.5 was allowed and predicting no change gives 1.03", "least_change_taken_as_resolved": "0.65 eV"}}, "failed": {"barrier for electrons": "an error in a change of 1.63 eV, against a bar of 0.50 and 1.60 for predicting no change"}}, "known_limit": "Against 12 measured cases on GaN and SiC, ten of this method's conduction edges were within about 0.8 eV, as often high as low. MgO's was about 3 eV too low, and that of an oxide of Al and Ti 1.5 eV too high. So a change in the barrier for electrons between insulators was no better than predicting none.", "caveats": ["By our own rule, a cell is partly crystallised if its cations' strongest Bragg peak is over half a perfect crystal's. Glassy ones have 0.15 to 0.4 of it, and some lie between.", "The hybrid's gaps of these glasses can miss those of real films by about 2 eV either way. Silica's is 9.9 eV against a measured 8.9 (Afanas'ev and Stesmans, 2000), and MgO's barriers on GaN are 2.3 eV for holes and 0.1 for electrons, against a measured 1.2 and 2.8 (Supardan and colleagues, 2019)."], "against_photoemission": "This very pair wasn't compared. In the check's HfO₂ on 4H-SiC, the insulator's conduction edge over the channel's valence edge is 0.23 eV above one group's measured value, and the barrier for holes is 0.57 eV above one group's measured value. This design may miss by another amount.", "quench_ps": 13.8, "partly_crystallised": false, "strongest_bragg_peak_of_the_cations": 0.415, "barriers_ev": {"electrons": 1.163, "holes": 2.176}, "r2scan_gap_at_one_k_point_ev": 3.143, "largest_force_left_ev_angstrom": 0.033, "structure_from_learned_potential": {"lattice_angstrom": [[9.228, 5.328, 0.0], [-9.228, 5.328, 0.0], [0.0, 0.0, 44.47]], "sites_fractional": [["Si", 0.0025, 0.5045, 0.6161], ["Si", 0.1662, 0.8355, 0.616], ["Si", 0.0041, 0.0052, 0.616], ["Si", 0.1685, 0.337, 0.6158], ["Si", 0.3373, 0.6715, 0.6152], ["Si", 0.3329, 0.1706, 0.6155], ["Si", 0.5021, 0.5069, 0.6177], ["Si", 0.6715, 0.8431, 0.6169], ["Si", 0.5017, 0.0057, 0.6163], ["Si", 0.6648, 0.3333, 0.6174], ["Si", 0.8319, 0.6723, 0.6176], ["Si", 0.8392, 0.1726, 0.6149], ["C", 0.1691, 0.6714, 0.6015], ["C", 0.3337, 0.0025, 0.6025], ["C", 0.1672, 0.1696, 0.6011], ["C", 0.3358, 0.5036, 0.6022], ["C", 0.5042, 0.8401, 0.6025], ["C", 0.5015, 0.3384, 0.603], ["C", 0.6677, 0.6731, 0.6028], ["C", 0.8374, 0.0041, 0.6018], ["C", 0.6688, 0.1704, 0.6021], ["C", 0.8316, 0.5031, 0.604], ["C", 0.0, 0.8358, 0.6026], ["C", 0.0033, 0.3391, 0.6015], ["Si", 0.167, 0.6675, 0.5595], ["Si", 0.3332, 0.0, 0.5598], ["Si", 0.1664, 0.1669, 0.5593], ["Si", 0.3338, 0.5003, 0.5598], ["Si", 0.501, 0.8347, 0.5598], ["Si", 0.5004, 0.3346, 0.5601], ["Si", 0.6668, 0.6678, 0.5601], ["Si", 0.8341, 0.0003, 0.5595], ["Si", 0.6669, 0.1674, 0.5597], ["Si", 0.8325, 0.5004, 0.5605], ["Si", 0.9997, 0.8335, 0.5598], ["Si", 0.0008, 0.3345, 0.5594], ["C", 0.1667, 0.5, 0.5456], ["C", 0.3333, 0.8333, 0.5456], ["C", 0.1667, 1.0, 0.5456], ["C", 0.3333, 0.3333, 0.5456], ["C", 0.5, 0.6667, 0.5456], ["C", 0.5, 0.1667, 0.5456], ["C", 0.6667, 0.5, 0.5456], ["C", 0.8333, 0.8333, 0.5456], ["C", 0.6667, 1.0, 0.5456], ["C", 0.8333, 0.3333, 0.5456], ["C", 0.0, 0.6667, 0.5456], ["C", 0.0, 0.1667, 0.5456], ["Si", 0.1667, 0.5, 0.503], ["Si", 0.3333, 0.8333, 0.503], ["Si", 0.1667, 1.0, 0.503], ["Si", 0.3333, 0.3333, 0.503], ["Si", 0.5, 0.6667, 0.503], ["Si", 0.5, 0.1667, 0.503], ["Si", 0.6667, 0.5, 0.503], ["Si", 0.8333, 0.8333, 0.503], ["Si", 0.6667, 1.0, 0.503], ["Si", 0.8333, 0.3333, 0.503], ["Si", 0.0, 0.6667, 0.503], ["Si", 0.0, 0.1667, 0.503], ["C", 0.1667, 0.6667, 0.4888], ["C", 0.3333, 0.0, 0.4888], ["C", 0.1667, 0.1667, 0.4888], ["C", 0.3333, 0.5, 0.4888], ["C", 0.5, 0.8333, 0.4888], ["C", 0.5, 0.3333, 0.4888], ["C", 0.6667, 0.6667, 0.4888], ["C", 0.8333, 0.0, 0.4888], ["C", 0.6667, 0.1667, 0.4888], ["C", 0.8333, 0.5, 0.4888], ["C", 0.0, 0.8333, 0.4888], ["C", 0.0, 0.3333, 0.4888], ["Si", 0.1667, 0.6667, 0.4464], ["Si", 0.3333, 0.0, 0.4464], ["Si", 0.1667, 0.1667, 0.4464], ["Si", 0.3333, 0.5, 0.4464], ["Si", 0.5, 0.8333, 0.4464], ["Si", 0.5, 0.3333, 0.4464], ["Si", 0.6667, 0.6667, 0.4464], ["Si", 0.8333, 0.0, 0.4464], ["Si", 0.6667, 0.1667, 0.4464], ["Si", 0.8333, 0.5, 0.4464], ["Si", 0.0, 0.8333, 0.4464], ["Si", 0.0, 0.3333, 0.4464], ["C", 1.0, 0.5, 0.4323], ["C", 0.1667, 0.8333, 0.4323], ["C", 0.0, 0.0, 0.4323], ["C", 0.1667, 0.3333, 0.4323], ["C", 0.3333, 0.6667, 0.4323], ["C", 0.3333, 0.1667, 0.4323], ["C", 0.5, 0.5, 0.4323], ["C", 0.6667, 0.8333, 0.4323], ["C", 0.5, 1.0, 0.4323], ["C", 0.6667, 0.3333, 0.4323], ["C", 0.8333, 0.6667, 0.4323], ["C", 0.8333, 0.1667, 0.4323], ["Si", 1.0, 0.5, 0.3898], ["Si", 0.1667, 0.8333, 0.3898], ["Si", 0.0, 0.0, 0.3898], ["Si", 0.1667, 0.3333, 0.3898], ["Si", 0.3333, 0.6667, 0.3898], ["Si", 0.3333, 0.1667, 0.3898], ["Si", 0.5, 0.5, 0.3898], ["Si", 0.6667, 0.8333, 0.3898], ["Si", 0.5, 1.0, 0.3898], ["Si", 0.6667, 0.3333, 0.3898], ["Si", 0.8333, 0.6667, 0.3898], ["Si", 0.8333, 0.1667, 0.3898], ["C", 0.1667, 0.6667, 0.3756], ["C", 0.3333, 0.0, 0.3756], ["C", 0.1667, 0.1667, 0.3756], ["C", 0.3333, 0.5, 0.3756], ["C", 0.5, 0.8333, 0.3756], ["C", 0.5, 0.3333, 0.3756], ["C", 0.6667, 0.6667, 0.3756], ["C", 0.8333, 0.0, 0.3756], ["C", 0.6667, 0.1667, 0.3756], ["C", 0.8333, 0.5, 0.3756], ["C", 0.0, 0.8333, 0.3756], ["C", 0.0, 0.3333, 0.3756], ["H", 0.1667, 0.6667, 0.3515], ["H", 0.3333, 0.0, 0.3515], ["H", 0.1667, 0.1667, 0.3515], ["H", 0.3333, 0.5, 0.3515], ["H", 0.5, 0.8333, 0.3515], ["H", 0.5, 0.3333, 0.3515], ["H", 0.6667, 0.6667, 0.3515], ["H", 0.8333, 0.0, 0.3515], ["H", 0.6667, 0.1667, 0.3515], ["H", 0.8333, 0.5, 0.3515], ["H", 0.0, 0.8333, 0.3515], ["H", 0.0, 0.3333, 0.3515], ["Si", 0.9983, 0.4993, 0.0], ["Si", 0.1701, 0.8328, 0.0001], ["Si", 0.9979, 0.0018, 1.0], ["Si", 0.1599, 0.3323, 0.9986], ["Si", 0.3343, 0.6666, 0.0007], ["Si", 0.3262, 0.1618, 0.9986], ["Si", 0.4972, 0.4932, 0.9999], ["Si", 0.667, 0.8318, 0.0017], ["Si", 0.4997, 0.9996, 0.9998], ["Si", 0.6643, 0.3331, 0.9997], ["Si", 0.8358, 0.6674, 0.9998], ["Si", 0.8296, 0.1652, 0.0001], ["C", 0.1674, 0.6656, 0.0142], ["C", 0.3328, 0.9998, 0.0139], ["C", 0.1637, 0.1674, 0.0135], ["C", 0.3318, 0.4976, 0.013], ["C", 0.5006, 0.8328, 0.0145], ["C", 0.4952, 0.3283, 0.0135], ["C", 0.6656, 0.6628, 0.0137], ["C", 0.8313, 0.9986, 0.0146], ["C", 0.6645, 0.167, 0.0137], ["C", 0.8317, 0.5, 0.0139], ["C", 0.002, 0.8349, 0.0133], ["C", 0.9966, 0.3327, 0.0143], ["Si", 0.1669, 0.6665, 0.0567], ["Si", 0.3332, 0.0003, 0.0564], ["Si", 0.1661, 0.1669, 0.0562], ["Si", 0.3328, 0.4992, 0.0562], ["Si", 0.5001, 0.8334, 0.0569], ["Si", 0.4988, 0.3321, 0.0563], ["Si", 0.6665, 0.6656, 0.0566], ["Si", 0.8331, 1.0, 0.0569], ["Si", 0.6664, 0.167, 0.0564], ["Si", 0.833, 0.4999, 0.0565], ["Si", 0.0006, 0.8338, 0.0564], ["Si", 0.9995, 0.3332, 0.0565], ["C", 0.1667, 0.5, 0.0707], ["C", 0.3333, 0.8333, 0.0707], ["C", 0.1667, 1.0, 0.0707], ["C", 0.3333, 0.3333, 0.0707], ["C", 0.5, 0.6667, 0.0707], ["C", 0.5, 0.1667, 0.0707], ["C", 0.6667, 0.5, 0.0707], ["C", 0.8333, 0.8333, 0.0707], ["C", 0.6667, 1.0, 0.0707], ["C", 0.8333, 0.3333, 0.0707], ["C", 0.0, 0.6667, 0.0707], ["C", 0.0, 0.1667, 0.0707], ["Si", 0.1667, 0.5, 0.1132], ["Si", 0.3333, 0.8333, 0.1132], ["Si", 0.1667, 1.0, 0.1132], ["Si", 0.3333, 0.3333, 0.1132], ["Si", 0.5, 0.6667, 0.1132], ["Si", 0.5, 0.1667, 0.1132], ["Si", 0.6667, 0.5, 0.1132], ["Si", 0.8333, 0.8333, 0.1132], ["Si", 0.6667, 1.0, 0.1132], ["Si", 0.8333, 0.3333, 0.1132], ["Si", 0.0, 0.6667, 0.1132], ["Si", 0.0, 0.1667, 0.1132], ["C", 0.1667, 0.6667, 0.1274], ["C", 0.3333, 0.0, 0.1274], ["C", 0.1667, 0.1667, 0.1274], ["C", 0.3333, 0.5, 0.1274], ["C", 0.5, 0.8333, 0.1274], ["C", 0.5, 0.3333, 0.1274], ["C", 0.6667, 0.6667, 0.1274], ["C", 0.8333, 0.0, 0.1274], ["C", 0.6667, 0.1667, 0.1274], ["C", 0.8333, 0.5, 0.1274], ["C", 0.0, 0.8333, 0.1274], ["C", 0.0, 0.3333, 0.1274], ["Si", 0.1667, 0.6667, 0.1699], ["Si", 0.3333, 0.0, 0.1699], ["Si", 0.1667, 0.1667, 0.1699], ["Si", 0.3333, 0.5, 0.1699], ["Si", 0.5, 0.8333, 0.1699], ["Si", 0.5, 0.3333, 0.1699], ["Si", 0.6667, 0.6667, 0.1699], ["Si", 0.8333, 0.0, 0.1699], ["Si", 0.6667, 0.1667, 0.1699], ["Si", 0.8333, 0.5, 0.1699], ["Si", 0.0, 0.8333, 0.1699], ["Si", 0.0, 0.3333, 0.1699], ["C", 1.0, 0.5, 0.1839], ["C", 0.1667, 0.8333, 0.1839], ["C", 0.0, 0.0, 0.1839], ["C", 0.1667, 0.3333, 0.1839], ["C", 0.3333, 0.6667, 0.1839], ["C", 0.3333, 0.1667, 0.1839], ["C", 0.5, 0.5, 0.1839], ["C", 0.6667, 0.8333, 0.1839], ["C", 0.5, 1.0, 0.1839], ["C", 0.6667, 0.3333, 0.1839], ["C", 0.8333, 0.6667, 0.1839], ["C", 0.8333, 0.1667, 0.1839], ["Si", 1.0, 0.5, 0.2265], ["Si", 0.1667, 0.8333, 0.2265], ["Si", 0.0, 0.0, 0.2265], ["Si", 0.1667, 0.3333, 0.2265], ["Si", 0.3333, 0.6667, 0.2265], ["Si", 0.3333, 0.1667, 0.2265], ["Si", 0.5, 0.5, 0.2265], ["Si", 0.6667, 0.8333, 0.2265], ["Si", 0.5, 1.0, 0.2265], ["Si", 0.6667, 0.3333, 0.2265], ["Si", 0.8333, 0.6667, 0.2265], ["Si", 0.8333, 0.1667, 0.2265], ["C", 0.1667, 0.6667, 0.2407], ["C", 0.3333, 0.0, 0.2407], ["C", 0.1667, 0.1667, 0.2407], ["C", 0.3333, 0.5, 0.2407], ["C", 0.5, 0.8333, 0.2407], ["C", 0.5, 0.3333, 0.2407], ["C", 0.6667, 0.6667, 0.2407], ["C", 0.8333, 0.0, 0.2407], ["C", 0.6667, 0.1667, 0.2407], ["C", 0.8333, 0.5, 0.2407], ["C", 0.0, 0.8333, 0.2407], ["C", 0.0, 0.3333, 0.2407], ["H", 0.1667, 0.6667, 0.2647], ["H", 0.3333, 0.0, 0.2647], ["H", 0.1667, 0.1667, 0.2647], ["H", 0.3333, 0.5, 0.2647], ["H", 0.5, 0.8333, 0.2647], ["H", 0.5, 0.3333, 0.2647], ["H", 0.6667, 0.6667, 0.2647], ["H", 0.8333, 0.0, 0.2647], ["H", 0.6667, 0.1667, 0.2647], ["H", 0.8333, 0.5, 0.2647], ["H", 0.0, 0.8333, 0.2647], ["H", 0.0, 0.3333, 0.2647], ["O", 0.0352, 0.8632, 0.9168], ["Hf", 0.1828, 0.6569, 0.677], ["O", 0.8102, 0.7208, 0.806], ["O", 0.1082, 0.174, 0.9095], ["O", 0.3248, 0.1699, 0.6518], ["O", 0.7492, 0.1912, 0.7906], ["O", 0.5202, 0.858, 0.7985], ["Hf", 0.1891, 0.1901, 0.6795], ["O", 0.5051, 0.0212, 0.6536], ["O", 0.3255, 0.29, 0.8229], ["O", 0.5155, 0.5278, 0.6544], ["O", 0.921, 0.815, 0.7545], ["O", 0.3424, 0.6798, 0.6515], ["O", 0.8146, 0.9839, 0.909], ["Hf", 0.9977, 0.8278, 0.6838], ["O", 0.4959, 0.4468, 0.7647], ["O", 0.772, 0.0285, 0.7334], ["Hf", 0.8564, 0.8471, 0.933], ["Hf", 0.9549, 0.1935, 0.8073], ["O", 0.0155, 0.6753, 0.7056], ["O", 0.4989, 0.4902, 0.9617], ["O", 0.9294, 0.3267, 0.9037], ["Hf", 0.2242, 0.0932, 0.9208], ["O", 0.0147, 0.0088, 0.6539], ["O", 0.3022, 0.3355, 0.713], ["Hf", 0.8921, 0.4826, 0.8144], ["O", 0.3051, 0.148, 0.9622], ["O", 0.1511, 0.0015, 0.7088], ["O", 0.0767, 0.2069, 0.7673], ["O", 0.6703, 0.8183, 0.9635], ["O", 0.829, 0.6913, 0.6548], ["O", 0.5377, 0.0075, 0.8634], ["O", 0.6814, 0.4415, 0.8011], ["O", 0.0584, 0.1683, 0.8409], ["Si", 0.8218, 0.375, 0.89], ["Hf", 0.4677, 0.7754, 0.7502], ["O", 0.2655, 0.5851, 0.7572], ["O", 0.3768, 0.1675, 0.7585], ["O", 0.9236, 0.5866, 0.7704], ["O", 0.1824, 0.6867, 0.9123], ["Hf", 0.5904, 0.0477, 0.8173], ["O", 0.5274, 0.7398, 0.7108], ["O", 0.4912, 0.1628, 0.8272], ["O", 0.8219, 0.3868, 0.8544], ["Hf", 0.513, 0.6666, 0.9391], ["Hf", 0.0906, 0.6211, 0.7426], ["O", 0.6181, 0.7232, 0.7688], ["Hf", 0.0165, 0.6591, 0.9339], ["Hf", 0.9408, 0.0058, 0.7447], ["O", 0.034, 0.6799, 0.8252], ["Hf", 0.9797, 0.2182, 0.9326], ["O", 0.0162, 0.3994, 0.8072], ["O", 0.8399, 0.8669, 0.701], ["O", 0.6465, 0.3087, 0.6547], ["O", 0.8272, 0.1582, 0.964], ["Hf", 0.3529, 0.8487, 0.9328], ["O", 0.3523, 0.6764, 0.963], ["O", 0.6835, 0.8608, 0.6544], ["Hf", 0.7255, 0.5993, 0.7657], ["O", 0.6315, 0.7623, 0.8526], ["O", 0.667, 0.3403, 0.7437], ["O", 0.9983, 0.5118, 0.9637], ["O", 0.6584, 0.3447, 0.9631], ["O", 0.8491, 0.6806, 0.9623], ["O", 0.6944, 0.153, 0.6971], ["O", 0.1426, 0.5059, 0.7064], ["O", 0.6655, 0.6452, 0.9168], ["O", 0.8604, 0.9896, 0.7872], ["O", 0.1443, 0.0078, 0.8133], ["O", 0.4966, 0.8026, 0.9097], ["Hf", 0.6173, 0.4237, 0.9277], ["O", 0.1794, 0.823, 0.9628], ["O", 0.1411, 0.3309, 0.9622], ["O", 0.4903, 0.9845, 0.9637], ["O", 0.6558, 0.5568, 0.7168], ["O", 0.016, 0.5159, 0.6521], ["Hf", 0.4689, 0.2941, 0.7956], ["O", 0.1521, 0.8249, 0.6537], ["Hf", 0.4966, 0.347, 0.7262], ["Si", 0.1926, 0.1407, 0.8373], ["O", 0.1717, 0.3258, 0.6521], ["O", 0.7601, 0.0345, 0.8357], ["O", 0.3558, 0.0033, 0.9074], ["O", 0.8358, 0.5182, 0.9083], ["O", 0.4303, 0.2854, 0.9074], ["Hf", 0.3234, 0.9829, 0.7339], ["O", 0.6512, 0.2692, 0.8994], ["O", 0.2912, 0.7907, 0.7158], ["O", 0.5088, 0.9933, 0.7489], ["O", 0.2524, 0.1015, 0.8677], ["Hf", 0.6968, 0.8237, 0.8097], ["O", 0.013, 0.1657, 0.7061], ["O", 0.1862, 0.8287, 0.7644], ["O", 0.459, 0.1598, 0.7008], ["Hf", 0.8074, 0.0418, 0.6856], ["Hf", 0.6591, 0.9194, 0.8776], ["Hf", 0.0325, 0.8141, 0.7954], ["O", 0.8481, 0.169, 0.6509], ["Hf", 0.1549, 0.3755, 0.7372], ["O", 0.9553, 0.3656, 0.7442], ["Si", 0.5746, 0.1628, 0.6756], ["Hf", 0.744, 0.2072, 0.7444], ["O", 0.9838, 0.0032, 0.9628], ["Hf", 0.6363, 0.6807, 0.6847], ["Hf", 0.4628, 0.1482, 0.875]]}, "structure_after_r2scan": {"lattice_angstrom": [[9.228, 5.328, 0.0], [-9.228, 5.328, 0.0], [0.0, 0.0, 44.47]], "sites_fractional": [["Si", 0.002, 0.5017, 0.6161], ["Si", 0.1662, 0.8329, 0.6161], ["Si", 0.0034, 0.0027, 0.616], ["Si", 0.1681, 0.3347, 0.6158], ["Si", 0.3369, 0.6691, 0.6152], ["Si", 0.3331, 0.1684, 0.6155], ["Si", 0.5018, 0.504, 0.6175], ["Si", 0.6707, 0.8402, 0.6167], ["Si", 0.5015, 0.0032, 0.6161], ["Si", 0.6645, 0.3305, 0.6174], ["Si", 0.8315, 0.6694, 0.6175], ["Si", 0.8384, 0.1698, 0.615], ["C", 0.1687, 0.6691, 0.6016], ["C", 0.3335, 0.0005, 0.6026], ["C", 0.1671, 0.1677, 0.6013], ["C", 0.3354, 0.5014, 0.6023], ["C", 0.5035, 0.8377, 0.6025], ["C", 0.5016, 0.3362, 0.603], ["C", 0.6674, 0.6707, 0.6028], ["C", 0.8368, 0.0018, 0.6018], ["C", 0.6687, 0.1682, 0.6021], ["C", 0.8314, 0.5007, 0.6041], ["C", 0.9999, 0.8337, 0.6027], ["C", 0.0026, 0.3365, 0.6016], ["Si", 0.167, 0.6671, 0.5595], ["Si", 0.3331, 0.9996, 0.5598], ["Si", 0.1663, 0.1666, 0.5593], ["Si", 0.3337, 0.4999, 0.5598], ["Si", 0.5009, 0.8343, 0.5598], ["Si", 0.5004, 0.3342, 0.5601], ["Si", 0.6667, 0.6674, 0.5601], ["Si", 0.834, 0.9999, 0.5595], ["Si", 0.6669, 0.167, 0.5597], ["Si", 0.8324, 0.4998, 0.5605], ["Si", 0.9997, 0.8332, 0.5599], ["Si", 0.0007, 0.334, 0.5595], ["C", 0.1667, 0.5, 0.5456], ["C", 0.3333, 0.8333, 0.5456], ["C", 0.1667, 1.0, 0.5456], ["C", 0.3333, 0.3333, 0.5456], ["C", 0.5, 0.6667, 0.5456], ["C", 0.5, 0.1667, 0.5456], ["C", 0.6667, 0.5, 0.5456], ["C", 0.8333, 0.8333, 0.5456], ["C", 0.6667, 1.0, 0.5456], ["C", 0.8333, 0.3333, 0.5456], ["C", 0.0, 0.6667, 0.5456], ["C", 0.0, 0.1667, 0.5456], ["Si", 0.1667, 0.5, 0.503], ["Si", 0.3333, 0.8333, 0.503], ["Si", 0.1667, 1.0, 0.503], ["Si", 0.3333, 0.3333, 0.503], ["Si", 0.5, 0.6667, 0.503], ["Si", 0.5, 0.1667, 0.503], ["Si", 0.6667, 0.5, 0.503], ["Si", 0.8333, 0.8333, 0.503], ["Si", 0.6667, 1.0, 0.503], ["Si", 0.8333, 0.3333, 0.503], ["Si", 0.0, 0.6667, 0.503], ["Si", 0.0, 0.1667, 0.503], ["C", 0.1667, 0.6667, 0.4888], ["C", 0.3333, 0.0, 0.4888], ["C", 0.1667, 0.1667, 0.4888], ["C", 0.3333, 0.5, 0.4888], ["C", 0.5, 0.8333, 0.4888], ["C", 0.5, 0.3333, 0.4888], ["C", 0.6667, 0.6667, 0.4888], ["C", 0.8333, 0.0, 0.4888], ["C", 0.6667, 0.1667, 0.4888], ["C", 0.8333, 0.5, 0.4888], ["C", 0.0, 0.8333, 0.4888], ["C", 0.0, 0.3333, 0.4888], ["Si", 0.1667, 0.6667, 0.4464], ["Si", 0.3333, 0.0, 0.4464], ["Si", 0.1667, 0.1667, 0.4464], ["Si", 0.3333, 0.5, 0.4464], ["Si", 0.5, 0.8333, 0.4464], ["Si", 0.5, 0.3333, 0.4464], ["Si", 0.6667, 0.6667, 0.4464], ["Si", 0.8333, 0.0, 0.4464], ["Si", 0.6667, 0.1667, 0.4464], ["Si", 0.8333, 0.5, 0.4464], ["Si", 0.0, 0.8333, 0.4464], ["Si", 0.0, 0.3333, 0.4464], ["C", 1.0, 0.5, 0.4323], ["C", 0.1667, 0.8333, 0.4323], ["C", 0.0, 0.0, 0.4323], ["C", 0.1667, 0.3333, 0.4323], ["C", 0.3333, 0.6667, 0.4323], ["C", 0.3333, 0.1667, 0.4323], ["C", 0.5, 0.5, 0.4323], ["C", 0.6667, 0.8333, 0.4323], ["C", 0.5, 1.0, 0.4323], ["C", 0.6667, 0.3333, 0.4323], ["C", 0.8333, 0.6667, 0.4323], ["C", 0.8333, 0.1667, 0.4323], ["Si", 1.0, 0.5, 0.3898], ["Si", 0.1667, 0.8333, 0.3898], ["Si", 0.0, 0.0, 0.3898], ["Si", 0.1667, 0.3333, 0.3898], ["Si", 0.3333, 0.6667, 0.3898], ["Si", 0.3333, 0.1667, 0.3898], ["Si", 0.5, 0.5, 0.3898], ["Si", 0.6667, 0.8333, 0.3898], ["Si", 0.5, 1.0, 0.3898], ["Si", 0.6667, 0.3333, 0.3898], ["Si", 0.8333, 0.6667, 0.3898], ["Si", 0.8333, 0.1667, 0.3898], ["C", 0.1667, 0.6667, 0.3756], ["C", 0.3333, 0.0, 0.3756], ["C", 0.1667, 0.1667, 0.3756], ["C", 0.3333, 0.5, 0.3756], ["C", 0.5, 0.8333, 0.3756], ["C", 0.5, 0.3333, 0.3756], ["C", 0.6667, 0.6667, 0.3756], ["C", 0.8333, 0.0, 0.3756], ["C", 0.6667, 0.1667, 0.3756], ["C", 0.8333, 0.5, 0.3756], ["C", 0.0, 0.8333, 0.3756], ["C", 0.0, 0.3333, 0.3756], ["H", 0.1667, 0.6667, 0.3515], ["H", 0.3333, 0.0, 0.3515], ["H", 0.1667, 0.1667, 0.3515], ["H", 0.3333, 0.5, 0.3515], ["H", 0.5, 0.8333, 0.3515], ["H", 0.5, 0.3333, 0.3515], ["H", 0.6667, 0.6667, 0.3515], ["H", 0.8333, 0.0, 0.3515], ["H", 0.6667, 0.1667, 0.3515], ["H", 0.8333, 0.5, 0.3515], ["H", 0.0, 0.8333, 0.3515], ["H", 0.0, 0.3333, 0.3515], ["Si", 0.9978, 0.4978, 0.0001], ["Si", 0.17, 0.8315, 0.0002], ["Si", 0.9971, 0.0004, 0.0001], ["Si", 0.1596, 0.3309, 0.9988], ["Si", 0.3341, 0.6652, 0.0007], ["Si", 0.3258, 0.1602, 0.9988], ["Si", 0.4968, 0.4917, 0.0001], ["Si", 0.666, 0.83, 0.0015], ["Si", 0.4992, 0.9984, 0.9999], ["Si", 0.6642, 0.3319, 0.9998], ["Si", 0.8353, 0.6657, 1.0], ["Si", 0.8291, 0.1638, 0.0002], ["C", 0.167, 0.6642, 0.0142], ["C", 0.3325, 0.9986, 0.0141], ["C", 0.1634, 0.1661, 0.0136], ["C", 0.3314, 0.4964, 0.013], ["C", 0.5004, 0.8317, 0.0145], ["C", 0.4951, 0.327, 0.0136], ["C", 0.6653, 0.6617, 0.0137], ["C", 0.8305, 0.9971, 0.0146], ["C", 0.6644, 0.1659, 0.0138], ["C", 0.8315, 0.4987, 0.0141], ["C", 0.0018, 0.8339, 0.0133], ["C", 0.9962, 0.3314, 0.0143], ["Si", 0.1669, 0.6662, 0.0566], ["Si", 0.3331, 0.9999, 0.0564], ["Si", 0.166, 0.1666, 0.0562], ["Si", 0.3326, 0.4989, 0.0562], ["Si", 0.5001, 0.8332, 0.0568], ["Si", 0.4987, 0.3318, 0.0563], ["Si", 0.6664, 0.6653, 0.0566], ["Si", 0.8328, 0.9996, 0.0568], ["Si", 0.6662, 0.1668, 0.0563], ["Si", 0.8329, 0.4996, 0.0565], ["Si", 0.0007, 0.8337, 0.0563], ["Si", 0.9992, 0.333, 0.0564], ["C", 0.1667, 0.5, 0.0707], ["C", 0.3333, 0.8333, 0.0707], ["C", 0.1667, 1.0, 0.0707], ["C", 0.3333, 0.3333, 0.0707], ["C", 0.5, 0.6667, 0.0707], ["C", 0.5, 0.1667, 0.0707], ["C", 0.6667, 0.5, 0.0707], ["C", 0.8333, 0.8333, 0.0707], ["C", 0.6667, 1.0, 0.0707], ["C", 0.8333, 0.3333, 0.0707], ["C", 0.0, 0.6667, 0.0707], ["C", 0.0, 0.1667, 0.0707], ["Si", 0.1667, 0.5, 0.1132], ["Si", 0.3333, 0.8333, 0.1132], ["Si", 0.1667, 1.0, 0.1132], ["Si", 0.3333, 0.3333, 0.1132], ["Si", 0.5, 0.6667, 0.1132], ["Si", 0.5, 0.1667, 0.1132], ["Si", 0.6667, 0.5, 0.1132], ["Si", 0.8333, 0.8333, 0.1132], ["Si", 0.6667, 1.0, 0.1132], ["Si", 0.8333, 0.3333, 0.1132], ["Si", 0.0, 0.6667, 0.1132], ["Si", 0.0, 0.1667, 0.1132], ["C", 0.1667, 0.6667, 0.1274], ["C", 0.3333, 0.0, 0.1274], ["C", 0.1667, 0.1667, 0.1274], ["C", 0.3333, 0.5, 0.1274], ["C", 0.5, 0.8333, 0.1274], ["C", 0.5, 0.3333, 0.1274], ["C", 0.6667, 0.6667, 0.1274], ["C", 0.8333, 0.0, 0.1274], ["C", 0.6667, 0.1667, 0.1274], ["C", 0.8333, 0.5, 0.1274], ["C", 0.0, 0.8333, 0.1274], ["C", 0.0, 0.3333, 0.1274], ["Si", 0.1667, 0.6667, 0.1699], ["Si", 0.3333, 0.0, 0.1699], ["Si", 0.1667, 0.1667, 0.1699], ["Si", 0.3333, 0.5, 0.1699], ["Si", 0.5, 0.8333, 0.1699], ["Si", 0.5, 0.3333, 0.1699], ["Si", 0.6667, 0.6667, 0.1699], ["Si", 0.8333, 0.0, 0.1699], ["Si", 0.6667, 0.1667, 0.1699], ["Si", 0.8333, 0.5, 0.1699], ["Si", 0.0, 0.8333, 0.1699], ["Si", 0.0, 0.3333, 0.1699], ["C", 1.0, 0.5, 0.1839], ["C", 0.1667, 0.8333, 0.1839], ["C", 0.0, 0.0, 0.1839], ["C", 0.1667, 0.3333, 0.1839], ["C", 0.3333, 0.6667, 0.1839], ["C", 0.3333, 0.1667, 0.1839], ["C", 0.5, 0.5, 0.1839], ["C", 0.6667, 0.8333, 0.1839], ["C", 0.5, 1.0, 0.1839], ["C", 0.6667, 0.3333, 0.1839], ["C", 0.8333, 0.6667, 0.1839], ["C", 0.8333, 0.1667, 0.1839], ["Si", 1.0, 0.5, 0.2265], ["Si", 0.1667, 0.8333, 0.2265], ["Si", 0.0, 0.0, 0.2265], ["Si", 0.1667, 0.3333, 0.2265], ["Si", 0.3333, 0.6667, 0.2265], ["Si", 0.3333, 0.1667, 0.2265], ["Si", 0.5, 0.5, 0.2265], ["Si", 0.6667, 0.8333, 0.2265], ["Si", 0.5, 1.0, 0.2265], ["Si", 0.6667, 0.3333, 0.2265], ["Si", 0.8333, 0.6667, 0.2265], ["Si", 0.8333, 0.1667, 0.2265], ["C", 0.1667, 0.6667, 0.2407], ["C", 0.3333, 0.0, 0.2407], ["C", 0.1667, 0.1667, 0.2407], ["C", 0.3333, 0.5, 0.2407], ["C", 0.5, 0.8333, 0.2407], ["C", 0.5, 0.3333, 0.2407], ["C", 0.6667, 0.6667, 0.2407], ["C", 0.8333, 0.0, 0.2407], ["C", 0.6667, 0.1667, 0.2407], ["C", 0.8333, 0.5, 0.2407], ["C", 0.0, 0.8333, 0.2407], ["C", 0.0, 0.3333, 0.2407], ["H", 0.1667, 0.6667, 0.2647], ["H", 0.3333, 0.0, 0.2647], ["H", 0.1667, 0.1667, 0.2647], ["H", 0.3333, 0.5, 0.2647], ["H", 0.5, 0.8333, 0.2647], ["H", 0.5, 0.3333, 0.2647], ["H", 0.6667, 0.6667, 0.2647], ["H", 0.8333, 0.0, 0.2647], ["H", 0.6667, 0.1667, 0.2647], ["H", 0.8333, 0.5, 0.2647], ["H", 0.0, 0.8333, 0.2647], ["H", 0.0, 0.3333, 0.2647], ["O", 0.0348, 0.86, 0.9174], ["Hf", 0.1815, 0.6498, 0.6769], ["O", 0.8083, 0.712, 0.8058], ["O", 0.1101, 0.1715, 0.9099], ["O", 0.3247, 0.1665, 0.6519], ["O", 0.7466, 0.1819, 0.7903], ["O", 0.5184, 0.8502, 0.7983], ["Hf", 0.1877, 0.1858, 0.6789], ["O", 0.5055, 0.0166, 0.6534], ["O", 0.3231, 0.2815, 0.8227], ["O", 0.5144, 0.5219, 0.6543], ["O", 0.9186, 0.8054, 0.7544], ["O", 0.3415, 0.6757, 0.6517], ["O", 0.8164, 0.9815, 0.9091], ["Hf", 0.9986, 0.8225, 0.6837], ["O", 0.4945, 0.4369, 0.7644], ["O", 0.7709, 0.0217, 0.7333], ["Hf", 0.8556, 0.8436, 0.9333], ["Hf", 0.9525, 0.1821, 0.8071], ["O", 0.0171, 0.671, 0.7059], ["O", 0.4984, 0.4871, 0.962], ["O", 0.9282, 0.3214, 0.904], ["Hf", 0.2257, 0.0903, 0.9209], ["O", 0.0133, 0.0048, 0.654], ["O", 0.3008, 0.3276, 0.7131], ["Hf", 0.89, 0.472, 0.8144], ["O", 0.3045, 0.1444, 0.9625], ["O", 0.1504, 0.995, 0.709], ["O", 0.0731, 0.1981, 0.7672], ["O", 0.6671, 0.8122, 0.9635], ["O", 0.8283, 0.6868, 0.6549], ["O", 0.5413, 0.005, 0.8637], ["O", 0.6798, 0.4323, 0.801], ["O", 0.0554, 0.1557, 0.8407], ["Si", 0.8215, 0.3709, 0.8904], ["Hf", 0.4671, 0.7679, 0.7498], ["O", 0.2651, 0.576, 0.7569], ["O", 0.3776, 0.1579, 0.7585], ["O", 0.9241, 0.5792, 0.7708], ["O", 0.184, 0.6828, 0.9129], ["Hf", 0.5886, 0.0392, 0.8174], ["O", 0.5306, 0.7349, 0.7108], ["O", 0.4893, 0.1543, 0.8271], ["O", 0.8199, 0.3802, 0.8547], ["Hf", 0.511, 0.6603, 0.9388], ["Hf", 0.0898, 0.6129, 0.7425], ["O", 0.6138, 0.7113, 0.769], ["Hf", 0.0183, 0.6572, 0.934], ["Hf", 0.9383, 0.9964, 0.7443], ["O", 0.0309, 0.6695, 0.8254], ["Hf", 0.9798, 0.2137, 0.9331], ["O", 0.0133, 0.388, 0.8077], ["O", 0.84, 0.8609, 0.701], ["O", 0.6464, 0.3045, 0.6547], ["O", 0.8268, 0.1562, 0.964], ["Hf", 0.3551, 0.8463, 0.9331], ["O", 0.3548, 0.6745, 0.9632], ["O", 0.6832, 0.8556, 0.6544], ["Hf", 0.7248, 0.5898, 0.7654], ["O", 0.6338, 0.7572, 0.8532], ["O", 0.6675, 0.3356, 0.7436], ["O", 0.9981, 0.5098, 0.9638], ["O", 0.6589, 0.3428, 0.9632], ["O", 0.8494, 0.6781, 0.9625], ["O", 0.6935, 0.147, 0.697], ["O", 0.14, 0.4976, 0.7062], ["O", 0.6663, 0.6423, 0.9169], ["O", 0.8569, 0.9782, 0.7869], ["O", 0.1451, 0.9972, 0.8137], ["O", 0.4989, 0.801, 0.9099], ["Hf", 0.618, 0.4207, 0.9278], ["O", 0.1806, 0.8212, 0.9629], ["O", 0.1411, 0.3286, 0.9624], ["O", 0.4906, 0.9841, 0.9638], ["O", 0.6541, 0.5496, 0.7165], ["O", 0.0149, 0.5119, 0.6522], ["Hf", 0.4667, 0.2853, 0.7954], ["O", 0.1521, 0.8202, 0.6538], ["Hf", 0.4959, 0.3404, 0.7258], ["Si", 0.192, 0.1317, 0.8373], ["O", 0.1707, 0.3227, 0.6522], ["O", 0.759, 0.0271, 0.8354], ["O", 0.357, 0.9993, 0.9075], ["O", 0.8377, 0.515, 0.9085], ["O", 0.4307, 0.2817, 0.9077], ["Hf", 0.3223, 0.9749, 0.7337], ["O", 0.6507, 0.2665, 0.8997], ["O", 0.292, 0.7817, 0.7163], ["O", 0.5082, 0.9864, 0.7488], ["O", 0.2533, 0.0968, 0.8679], ["Hf", 0.6939, 0.8135, 0.8096], ["O", 0.0117, 0.1592, 0.706], ["O", 0.1852, 0.8206, 0.7645], ["O", 0.459, 0.1532, 0.7006], ["Hf", 0.807, 0.0363, 0.6852], ["Hf", 0.6609, 0.9149, 0.8777], ["Hf", 0.0307, 0.8032, 0.7956], ["O", 0.8466, 0.1647, 0.6511], ["Hf", 0.1526, 0.3671, 0.7368], ["O", 0.9536, 0.359, 0.7445], ["Si", 0.5749, 0.1581, 0.6752], ["Hf", 0.7423, 0.2003, 0.7441], ["O", 0.9813, 0.001, 0.9629], ["Hf", 0.6375, 0.6747, 0.6841], ["Hf", 0.4636, 0.1427, 0.8751]]}, "definitions": "The barrier for holes is the channel's valence edge less the insulator's, and that for electrons is the insulator's conduction edge less the channel's. By our own rule, the glass's valence edge passes over one filled level for every 20 anions, which in oxides usually puts it 0.2 to 0.7 eV under the highest, and with nitrogen can put it further. Its conduction edge passes over up to as many empty levels that are spread over fewer than ten atoms.", "run_times": ["r²SCAN and HSE06 on the channel's crystal (8 atoms): 8 s on 16 vCPUs (Intel Xeon).", "melt, quench and vibrations of the glass with PET-MAD, 6 runs (99 atoms): 1,576 to 2,757 s each on 4 vCPUs (AMD EPYC).", "r²SCAN relaxation of the glass in the DFT code, 6 runs (99 atoms): 158 to 299 s each on 16 vCPUs (AMD EPYC, Intel Xeon).", "levels of the glass in the DFT code, once with HSE06 and twice with dielectric-dependent PBE0, 6 runs (99 atoms): 419 to 753 s each on 16 vCPUs (AMD EPYC, Intel Xeon).", "melt and quench of the insulator on the channel with PET-MAD, 10 runs (273 atoms): 605 to 1,688 s each on 16 vCPUs (AMD EPYC, Intel Xeon).", "r²SCAN relaxation of the stack in the DFT code, 10 runs (369 atoms): 255 to 599 s each on 16 vCPUs (Intel Xeon)."]}